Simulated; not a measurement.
{"formula": "Mn3Ir", "space_group": "Pm-3m", "property": "lattice thermal conductivity", "of": {"temperature_K": 300}, "method": {"name": "the phonons' Boltzmann equation with three-phonon, four-phonon and isotope scattering but none by electrons or spins, and wave-like tunnelling between branches, on forces from r²SCAN", "program": "The DFT code, phono3py 4.13 and FourPhonon 1.3, with our own scripts for the force constants", "known_error": "In our test on six metals, against the lattice's part in published calculations that have the electrons' scattering, three came within 15% and three were about 2 to 4 times too high, and four carbides and nitrides that we checked for their high values were 4 to 9 times too high."}, "notes": ["Its metals are perfectly ordered here, and a real alloy of them may not be. The conductivity is the ordered model's. Scattering by disorder is left out, so the disordered alloy's may be several times lower, above all where it mixes unlike masses.", "The conductivity is a mean over directions, for the perfect lattice as it is at 0 K, whether or not that survives to this temperature.", "The force constants were fitted to the forces in 72 randomly displaced supercells, without the long-range forces of Born charges, which need a gap.", "In r²SCAN the crystal has no gap, or one of under 0.1 eV. Heat that electrons carry, which is most of a good metal's, is left out, and so is their scattering of phonons. In our test, InAs, InSb and black phosphorus, whose calculated gaps are under 0.1 eV, came within 13% of their measured conductivities. Cu, TiC and θ-TaN came within 15% of the lattice's part in published calculations that have that scattering, but W was 4 times as high. Al was about 2 to 3.5 times as high as published even without it.", "The strongest bonds set the cubic forces' share, which says little of a loosely held atom.", "The carriers' medians are weighted by the heat that each mode carries, and that of the free path needn't be the product of the other two. These medians follow whichever modes still carry the heat, so more scattering can raise them.", "Branches are counted from the lowest at each wavevector.", "The phonons' mesh has 3,375 wavevectors, and a listed mode's share of the heat is that of all its equivalent wavevectors together. The modes nearest Γ also stand for the longer waves that the mesh misses, so their shares, and those of the lowest frequencies, depend on the mesh.", "Tunnelling between branches is in the conductivity, and is left out of the shares of the heat and of the medians. Tunnelling isn't calculated again for any figure in grains, with one isotope or without four-phonon scattering.", "The grains' walls are taken to scatter every phonon.", "The heat capacity and the diffusivity too are the vibrations' alone.", "The supercells' electrons are smeared by 0.2 eV, which weakens any anomaly that comes from the Fermi surface.", "Wavevectors q are in the reciprocal axes of the conventional cell.", "The values leave out spin–orbit coupling.", "The remaining notes are on the crystal's structure and ground state.", "r²SCAN can give a metal moments that are too large, or that the real one lacks, and can choose the wrong order.", "r²SCAN's large moments on Mn made several metals' volumes over 5% too large in our tests."], "caution": "Some of these results are doubtful; see the notes after them.", "values": {"conductivity_W_per_m_K": 12, "isotopically_pure_conductivity_W_per_m_K": 12, "conductivity_in_100_nm_grains_W_per_m_K": 9.0, "lattice_thermal_diffusivity_mm2_per_s": 4.3, "isochoric_heat_capacity_MJ_per_m3_K": 2.78, "heat_carriers": {"median_free_path_nm": 18, "median_speed_km_per_s": 2.3, "median_lifetime_ps": 7.7, "percent_of_heat_capacity_that_carries_half_the_heat": 5.7}, "frequency_below_which_heat_is_carried_cm-1": {"50%": 94, "90%": 210}, "percent_of_heat_by_frequency_cm-1": {"0 to 25": 4, "25 to 50": 15, "50 to 75": 17, "75 to 100": 17, "100 to 125": 8, "125 to 150": 1, "150 to 175": 8, "175 to 200": 14, "200 to 225": 8, "225 to 250": 5, "over 250": 1}, "percent_of_heat_by_branch": {"1": 23, "2": 17, "3": 22, "4": 1, "5": 3, "6": 9, "7 to 12": 25}, "modes_that_carry_the_most_heat": [{"branch": 3, "at": "q = (1/15, 0, 0)", "equivalent_wavevectors": 6, "frequency_cm-1": 27, "speed_km_per_s": 4.5, "lifetime_ps": 98, "percent_of_heat": 4.1}, {"branch": 3, "at": "q = (1/15, 1/15, 0)", "equivalent_wavevectors": 12, "frequency_cm-1": 42, "speed_km_per_s": 4.9, "lifetime_ps": 32, "percent_of_heat": 2.7}, {"branch": 1, "at": "q = (1/15, 1/15, 0)", "equivalent_wavevectors": 12, "frequency_cm-1": 21, "speed_km_per_s": 2.4, "lifetime_ps": 92, "percent_of_heat": 2.0}, {"branch": 3, "at": "q = (2/15, 1/15, 0)", "equivalent_wavevectors": 24, "frequency_cm-1": 62, "speed_km_per_s": 4.4, "lifetime_ps": 18, "percent_of_heat": 1.9}, {"branch": 1, "at": "q = (2/15, 1/15, 0)", "equivalent_wavevectors": 24, "frequency_cm-1": 36, "speed_km_per_s": 3.0, "lifetime_ps": 30, "percent_of_heat": 1.5}, {"branch": 2, "at": "q = (1/15, 1/15, 0)", "equivalent_wavevectors": 12, "frequency_cm-1": 28, "speed_km_per_s": 3.4, "lifetime_ps": 34, "percent_of_heat": 1.4}, {"branch": 3, "at": "q = (2/15, 1/15, 1/15)", "equivalent_wavevectors": 24, "frequency_cm-1": 70, "speed_km_per_s": 4.4, "lifetime_ps": 12, "percent_of_heat": 1.3}, {"branch": 2, "at": "q = (1/15, 0, 0)", "equivalent_wavevectors": 6, "frequency_cm-1": 20, "speed_km_per_s": 3.4, "lifetime_ps": 47, "percent_of_heat": 1.1}], "heat_capacity_weighted_anharmonic_linewidth_percent_of_frequency": 0.83, "cubic_forces_at_classical_thermal_displacements_percent_of_harmonic": 13, "four_phonon_percent_of_heat_carrying_phonons_scattering": 6, "tunnelling_percent_of_conductivity": 2}, "structure": {"cell": {"a": 3.817}, "sites": [["Mn", "3c", 0, 0.5, 0.5], ["Ir", "1a", 0, 0, 0]], "relaxed_in": "r²SCAN", "starting_structure": "a calculated one from the Alexandria database"}, "ground_state": {"method": "r²SCAN", "program": "dft", "energy_above_hull_meV_per_atom": 0, "magnetic_order": "ferrimagnetic"}, "notes_on_the_results": {"notes": ["These force constants put the top of the spectrum at 283 cm⁻¹, where frozen waves give 303, so the fit is doubtful.", "The forces are those of its ferrimagnetic order at 0 K. Its spins then have less symmetry than the crystal, so the fit averages the force constants over their domains, and misses the harmonic forces by 14.2%. Heat that the spins carry is left out, and so is their scattering of phonons.", "The conductivity would be 7% higher without four-phonon scattering, and 4% lower in the relaxation-time approximation.", "Our own correction for the longest sound waves, which phono3py's mesh samples poorly, gives 6% of the conductivity.", "A separate calculation of its harmonic spectrum, by frozen waves, found no imaginary mode at its own wavevectors.", "The remaining notes are on the crystal's structure and ground state.", "A non-collinear magnetic order, of which none was calculated, is likely to be lower.", "In its magnetic order, a distortion strains the crystal by up to 2.3%, which is averaged out in the structure that is given."]}, "run_times": {"this_property": ["Drawing of randomly displaced supercells: 1 s on 4 vCPUs (AMD EPYC).", "r²SCAN single point, 76 runs (spin-polarised): from 25 s (16 atoms, 4×4×4 k-mesh) to 10 min (32 atoms, 96 k-points) on 16 vCPUs, summing to 2.7 h.", "phono3py and FourPhonon, phonon Boltzmann transport with three-phonon scattering and randomly sampled four-phonon processes, after a fit of force constants to given forces (4 atoms, 3,375 three-phonon q-points): 2.6 min on 16 vCPUs (AMD EPYC).", "Together these used 45 vCPU-hours."]}}